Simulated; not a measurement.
{"formula": "Fr2LiMoI6", "space_group": "Fm-3m", "property": "refractive index and optical absorption", "method": {"name": "r²SCAN+U+rVV10 by independent particles, moved to HSE06's gap, without excitons, local fields, phonons or spin–orbit coupling", "program": "dft", "known_error": "We have no test on magnets, and in our tests on 54 other crystals with direct gaps over 1.2 eV, it missed the refractive index measured below the gap by 3% on average."}, "notes": ["In a magnet one shift for all transitions is crude, and those within an ion's own shell, which colour many such crystals, are missing. Its magnetic order, with its orbitals, has less symmetry than the given structure, and so adds to any difference between polarisations. Domains, or warmth, would average that part out. If p, d or f levels of I form a band edge, spin–orbit coupling mixes them, which can brighten a weak or forbidden transition, though not one that parity forbids.", "Spin–orbit coupling, which is left out, may change the gap and this spectrum.", "The onsets share the error of HSE06's gap. In our one test on a magnet of a 4d or 5d metal HSE06's gap was about 2 eV wider than the measured one, and in 44 magnetic insulators of 3d metals it missed by 0.7 eV on average.", "The remaining notes are on the crystal's structure and ground state.", "Nearly all the compounds of Fr from which the hull is built are copies of like elements' compounds, so a missing competing phase is likelier than usual.", "r²SCAN+U+rVV10 can choose the wrong magnetic order, or give one to a crystal that really has none."], "caution": "Some of these results are doubtful; see the notes after them.", "structure": {"cell": {"a": 11.637}, "sites": [["Fr", "8c", 0.25, 0.25, 0.25], ["Li", "4a", 0, 0, 0], ["Mo", "4b", 0.5, 0.5, 0.5], ["I", "24e", 0.256, 0, 0]], "relaxed_in": "r²SCAN+U+rVV10 (U = 2.7 eV on Mo)", "starting_structure": "a guess, made by putting other elements into another crystal's structure, with its cell estimated from like compounds, by learned potentials and a fit to DFT's volumes"}, "values": {"refractive_index_at_long_wavelengths": 2.09, "electronic_permittivity": 4.37, "refractive_index_at_589_nm": 2.21, "abbe_number": null, "onset_of_direct_absorption_at_1_per_μm_eV": 2.93, "onset_above_band_gap_eV": 0.5, "onset_of_direct_absorption_at_10_per_μm_eV": 3.16, "direct_absorption_at_589_nm_per_μm": 0, "efficiency_of_an_ideal_solar_cell_0.5_μm_thick_by_direct_absorption_percent": 5.1}, "ground_state": {"method": "r²SCAN+U+rVV10", "program": "dft", "energy_above_hull_meV_per_atom": 22, "magnetic_order": "antiferromagnetic"}, "notes_on_the_results": {"notes": ["Every transition is moved up by 0.58 eV, which makes the least direct gap 2.43 eV, as in HSE06. That is also its band gap.", "The transition across r²SCAN+U+rVV10's least direct gap is forbidden or nearly so: its Kane energy 2|p|²/m is under 0.01 eV. The first transition at that point whose mean Kane energy is 1 eV or more lies 0.62 eV higher.", "Direct absorption that is under 1 per μm, but can still matter in a thick piece, begins at the least direct gap of 2.43 eV.", "The polarisations' onsets lie close together: their spread, from where one reaches 1 per μm to where all do, is 0.01 eV.", "Up to 9 eV, the mean ε₂, smoothed by 0.1 eV, has peaks of 3.0 at 3.3 eV, 4.8 at 4.9 eV and 6.2 at 7.4 eV.", "The mean index rises by 0.1246 from 656 to 486 nm, for an Abbe number of 9.7, which doesn't count, since the crystal absorbs at or near those wavelengths.", "Sunlight (AM1.5G) offers 7.0 mA/cm² above the band gap of 2.43 eV, of which a film 500 nm thick on a mirror, with no reflection at its front, absorbs 2.7. With only the radiative loss of a perfect absorber with that gap, a film's efficiency would be 5.1%.", "The order of its spins splits polarisations that the given structure makes alike, so the spread of the onsets is unsure, and the birefringence may owe something to that order.", "The remaining notes are on the crystal's structure and ground state.", "The ground state's band edges weren't searched for again with spin–orbit coupling, so its gap with that may be too wide.", "The gap in r²SCAN+U+rVV10 may be too narrow, but a U on Mo or W can also open a gap in a crystal that is really a metal."]}, "run_times": {"this_property": ["HSE06 single point (20 atoms, 4 k-points, spin-polarised): 17 s on 32 vCPUs (Intel Xeon).", "r²SCAN+U+rVV10 single point with independent-particle optics, 2 runs (20 atoms, 64 k-points, spin-polarised): 2.5 min (1 k-point for the optics, 53 empty bands) and 54 min (142 empty bands, k·p interpolation between the k-points) on 16 vCPUs (Intel Xeon).", "Together these used 15 vCPU-hours."]}}